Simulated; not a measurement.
{"material": "amorphous Al₀.₆Y₀.₄O₁.₅ on 4H-SiC", "family": "amorphous insulators on GaN and silicon carbide", "design": {"channel": "4H-SiC", "host": "Al", "guest": "Y", "share": 0.4, "nitrogen": 0}, "what": "one periodic stack of amorphous Al₀.₆Y₀.₄O₁.₅ and 4H-SiC(0001), with two interfaces", "formula": "Al25Y17C120H24O75Si120", "method": "Quenched from the melt with the learned potential PET-MAD, and partly relaxed in r²SCAN with the channel's inner planes held. The barriers use this stack's line-up, HSE06 edges for the channel, and dielectric-dependent PBE0 edges for the vibrating glass. The channel is two mirrored halves, whose backs are capped with hydrogen and face each other across a gap.", "check_against_measurements": {"summary": "Barriers for holes were compared with 18 photoemission values from three groups, mostly of simple oxides on GaN. A change of insulator within one group's values was 0.63 eV off, against 1.03 eV for predicting no change, but among the metal oxides alone it was hardly better than predicting no change. Barriers for electrons failed the same check (1.6 eV off, no better than no change), and oxynitrides, the interface's own dipole and the other properties are unchecked.", "properties": {"barrier for holes": {"bar": "missed, with an error in a change of 0.63 eV, where 0.5 was allowed and predicting no change gives 1.03", "least_change_taken_as_resolved": "0.65 eV"}}, "failed": {"barrier for electrons": "an error in a change of 1.63 eV, against a bar of 0.50 and 1.60 for predicting no change"}}, "known_limit": "Against 12 measured cases on GaN and SiC, ten of this method's conduction edges were within about 0.8 eV, as often high as low. MgO's was about 3 eV too low, and that of an oxide of Al and Ti 1.5 eV too high. So a change in the barrier for electrons between insulators was no better than predicting none.", "caveats": ["By our own rule, a cell is partly crystallised if its cations' strongest Bragg peak is over half a perfect crystal's. Glassy ones have 0.15 to 0.4 of it, and some lie between.", "The hybrid's gaps of these glasses can miss those of real films by about 2 eV either way. Silica's is 9.9 eV against a measured 8.9 (Afanas'ev and Stesmans, 2000), and MgO's barriers on GaN are 2.3 eV for holes and 0.1 for electrons, against a measured 1.2 and 2.8 (Supardan and colleagues, 2019)."], "against_photoemission": "This very pair wasn't compared. In the check's Al₂O₃ on 4H-SiC, the insulator's conduction edge over the channel's valence edge is 0.82 eV below one group's measured value, and the barrier for holes is 0.71 eV above one group's measured value. This design may miss by another amount.", "quench_ps": 13.8, "partly_crystallised": false, "strongest_bragg_peak_of_the_cations": 0.265, "barriers_ev": {"electrons": 1.135, "holes": 2.362}, "r2scan_gap_at_one_k_point_ev": 2.299, "largest_force_left_ev_angstrom": 0.048, "structure_from_learned_potential": {"lattice_angstrom": [[9.228, 5.328, 0.0], [-9.228, 5.328, 0.0], [0.0, 0.0, 45.768]], "sites_fractional": [["Si", 0.9976, 0.5024, 0.6005], ["Si", 0.1724, 0.8421, 0.5991], ["Si", 0.0053, 0.0022, 0.5958], ["Si", 0.1705, 0.3409, 0.6007], ["Si", 0.3376, 0.6723, 0.6002], ["Si", 0.3397, 0.1725, 0.5972], ["Si", 0.4964, 0.4972, 0.5986], ["Si", 0.665, 0.8343, 0.5976], ["Si", 0.5003, 0.0034, 0.5991], ["Si", 0.6705, 0.341, 0.5974], ["Si", 0.8406, 0.6711, 0.5992], ["Si", 0.8346, 0.1693, 0.5988], ["C", 0.1682, 0.6697, 0.5872], ["C", 0.3373, 0.0044, 0.5841], ["C", 0.1712, 0.1736, 0.5855], ["C", 0.3345, 0.5048, 0.5854], ["C", 0.5012, 0.8373, 0.585], ["C", 0.5035, 0.3376, 0.5836], ["C", 0.6678, 0.6674, 0.5867], ["C", 0.8339, 0.0017, 0.5848], ["C", 0.6687, 0.1701, 0.5859], ["C", 0.8366, 0.5046, 0.5843], ["C", 0.0041, 0.8356, 0.5841], ["C", 0.0015, 0.3362, 0.5865], ["Si", 0.1667, 0.6669, 0.5447], ["Si", 0.3339, 0.0005, 0.5434], ["Si", 0.1678, 0.1685, 0.5438], ["Si", 0.3332, 0.5007, 0.544], ["Si", 0.4997, 0.8338, 0.5437], ["Si", 0.5006, 0.3341, 0.5431], ["Si", 0.6667, 0.6664, 0.5442], ["Si", 0.833, 0.0003, 0.5434], ["Si", 0.6669, 0.1671, 0.5439], ["Si", 0.8342, 0.501, 0.5435], ["Si", 0.0008, 0.8331, 0.5433], ["Si", 0.0004, 0.334, 0.5444], ["C", 0.1667, 0.5, 0.5301], ["C", 0.3333, 0.8333, 0.5301], ["C", 0.1667, 1.0, 0.5301], ["C", 0.3333, 0.3333, 0.5301], ["C", 0.5, 0.6667, 0.5301], ["C", 0.5, 0.1667, 0.5301], ["C", 0.6667, 0.5, 0.5301], ["C", 0.8333, 0.8333, 0.5301], ["C", 0.6667, 1.0, 0.5301], ["C", 0.8333, 0.3333, 0.5301], ["C", 0.0, 0.6667, 0.5301], ["C", 0.0, 0.1667, 0.5301], ["Si", 0.1667, 0.5, 0.4887], ["Si", 0.3333, 0.8333, 0.4887], ["Si", 0.1667, 1.0, 0.4887], ["Si", 0.3333, 0.3333, 0.4887], ["Si", 0.5, 0.6667, 0.4887], ["Si", 0.5, 0.1667, 0.4887], ["Si", 0.6667, 0.5, 0.4887], ["Si", 0.8333, 0.8333, 0.4887], ["Si", 0.6667, 1.0, 0.4887], ["Si", 0.8333, 0.3333, 0.4887], ["Si", 0.0, 0.6667, 0.4887], ["Si", 0.0, 0.1667, 0.4887], ["C", 0.1667, 0.6667, 0.475], ["C", 0.3333, 0.0, 0.475], ["C", 0.1667, 0.1667, 0.475], ["C", 0.3333, 0.5, 0.475], ["C", 0.5, 0.8333, 0.475], ["C", 0.5, 0.3333, 0.475], ["C", 0.6667, 0.6667, 0.475], ["C", 0.8333, 0.0, 0.475], ["C", 0.6667, 0.1667, 0.475], ["C", 0.8333, 0.5, 0.475], ["C", 0.0, 0.8333, 0.475], ["C", 0.0, 0.3333, 0.475], ["Si", 0.1667, 0.6667, 0.4337], ["Si", 0.3333, 0.0, 0.4337], ["Si", 0.1667, 0.1667, 0.4337], ["Si", 0.3333, 0.5, 0.4337], ["Si", 0.5, 0.8333, 0.4337], ["Si", 0.5, 0.3333, 0.4337], ["Si", 0.6667, 0.6667, 0.4337], ["Si", 0.8333, 0.0, 0.4337], ["Si", 0.6667, 0.1667, 0.4337], ["Si", 0.8333, 0.5, 0.4337], ["Si", 0.0, 0.8333, 0.4337], ["Si", 0.0, 0.3333, 0.4337], ["C", 1.0, 0.5, 0.4201], ["C", 0.1667, 0.8333, 0.4201], ["C", 0.0, 0.0, 0.4201], ["C", 0.1667, 0.3333, 0.4201], ["C", 0.3333, 0.6667, 0.4201], ["C", 0.3333, 0.1667, 0.4201], ["C", 0.5, 0.5, 0.4201], ["C", 0.6667, 0.8333, 0.4201], ["C", 0.5, 1.0, 0.4201], ["C", 0.6667, 0.3333, 0.4201], ["C", 0.8333, 0.6667, 0.4201], ["C", 0.8333, 0.1667, 0.4201], ["Si", 1.0, 0.5, 0.3787], ["Si", 0.1667, 0.8333, 0.3787], ["Si", 0.0, 0.0, 0.3787], ["Si", 0.1667, 0.3333, 0.3787], ["Si", 0.3333, 0.6667, 0.3787], ["Si", 0.3333, 0.1667, 0.3787], ["Si", 0.5, 0.5, 0.3787], ["Si", 0.6667, 0.8333, 0.3787], ["Si", 0.5, 1.0, 0.3787], ["Si", 0.6667, 0.3333, 0.3787], ["Si", 0.8333, 0.6667, 0.3787], ["Si", 0.8333, 0.1667, 0.3787], ["C", 0.1667, 0.6667, 0.3649], ["C", 0.3333, 0.0, 0.3649], ["C", 0.1667, 0.1667, 0.3649], ["C", 0.3333, 0.5, 0.3649], ["C", 0.5, 0.8333, 0.3649], ["C", 0.5, 0.3333, 0.3649], ["C", 0.6667, 0.6667, 0.3649], ["C", 0.8333, 0.0, 0.3649], ["C", 0.6667, 0.1667, 0.3649], ["C", 0.8333, 0.5, 0.3649], ["C", 0.0, 0.8333, 0.3649], ["C", 0.0, 0.3333, 0.3649], ["H", 0.1667, 0.6667, 0.3415], ["H", 0.3333, 0.0, 0.3415], ["H", 0.1667, 0.1667, 0.3415], ["H", 0.3333, 0.5, 0.3415], ["H", 0.5, 0.8333, 0.3415], ["H", 0.5, 0.3333, 0.3415], ["H", 0.6667, 0.6667, 0.3415], ["H", 0.8333, 0.0, 0.3415], ["H", 0.6667, 0.1667, 0.3415], ["H", 0.8333, 0.5, 0.3415], ["H", 0.0, 0.8333, 0.3415], ["H", 0.0, 0.3333, 0.3415], ["Si", 0.0014, 0.4991, 1.0], ["Si", 0.1665, 0.835, 0.9971], ["Si", 0.0049, 0.0005, 0.0011], ["Si", 0.1676, 0.3331, 0.9999], ["Si", 0.3322, 0.6669, 0.9977], ["Si", 0.3355, 0.1735, 0.0008], ["Si", 0.5007, 0.5023, 0.0014], ["Si", 0.6711, 0.8387, 0.0007], ["Si", 0.5047, 0.001, 0.9967], ["Si", 0.6666, 0.3348, 0.9971], ["Si", 0.834, 0.6668, 0.0008], ["Si", 0.8365, 0.171, 0.0004], ["C", 0.1678, 0.6697, 0.0125], ["C", 0.3354, 0.0019, 0.0113], ["C", 0.1673, 0.1679, 0.0146], ["C", 0.3333, 0.501, 0.0134], ["C", 0.5012, 0.8336, 0.0123], ["C", 0.5032, 0.3372, 0.0139], ["C", 0.6678, 0.6696, 0.0137], ["C", 0.8364, 0.0027, 0.0139], ["C", 0.6677, 0.1686, 0.0124], ["C", 0.8337, 0.5, 0.0131], ["C", 0.0015, 0.8327, 0.0136], ["C", 0.0029, 0.3346, 0.014], ["Si", 0.1671, 0.6677, 0.0542], ["Si", 0.3338, 0.9999, 0.0539], ["Si", 0.1667, 0.167, 0.0554], ["Si", 0.333, 0.5002, 0.0549], ["Si", 0.4999, 0.8335, 0.0543], ["Si", 0.5009, 0.3339, 0.055], ["Si", 0.6667, 0.6672, 0.0553], ["Si", 0.8336, 0.0005, 0.0553], ["Si", 0.6664, 0.1671, 0.0542], ["Si", 0.8332, 0.4996, 0.0546], ["Si", 0.0008, 0.8329, 0.055], ["Si", 0.0006, 0.3336, 0.0551], ["C", 0.1667, 0.5, 0.0686], ["C", 0.3333, 0.8333, 0.0686], ["C", 0.1667, 1.0, 0.0686], ["C", 0.3333, 0.3333, 0.0686], ["C", 0.5, 0.6667, 0.0686], ["C", 0.5, 0.1667, 0.0686], ["C", 0.6667, 0.5, 0.0686], ["C", 0.8333, 0.8333, 0.0686], ["C", 0.6667, 1.0, 0.0686], ["C", 0.8333, 0.3333, 0.0686], ["C", 0.0, 0.6667, 0.0686], ["C", 0.0, 0.1667, 0.0686], ["Si", 0.1667, 0.5, 0.11], ["Si", 0.3333, 0.8333, 0.11], ["Si", 0.1667, 1.0, 0.11], ["Si", 0.3333, 0.3333, 0.11], ["Si", 0.5, 0.6667, 0.11], ["Si", 0.5, 0.1667, 0.11], ["Si", 0.6667, 0.5, 0.11], ["Si", 0.8333, 0.8333, 0.11], ["Si", 0.6667, 1.0, 0.11], ["Si", 0.8333, 0.3333, 0.11], ["Si", 0.0, 0.6667, 0.11], ["Si", 0.0, 0.1667, 0.11], ["C", 0.1667, 0.6667, 0.1238], ["C", 0.3333, 0.0, 0.1238], ["C", 0.1667, 0.1667, 0.1238], ["C", 0.3333, 0.5, 0.1238], ["C", 0.5, 0.8333, 0.1238], ["C", 0.5, 0.3333, 0.1238], ["C", 0.6667, 0.6667, 0.1238], ["C", 0.8333, 0.0, 0.1238], ["C", 0.6667, 0.1667, 0.1238], ["C", 0.8333, 0.5, 0.1238], ["C", 0.0, 0.8333, 0.1238], ["C", 0.0, 0.3333, 0.1238], ["Si", 0.1667, 0.6667, 0.1651], ["Si", 0.3333, 0.0, 0.1651], ["Si", 0.1667, 0.1667, 0.1651], ["Si", 0.3333, 0.5, 0.1651], ["Si", 0.5, 0.8333, 0.1651], ["Si", 0.5, 0.3333, 0.1651], ["Si", 0.6667, 0.6667, 0.1651], ["Si", 0.8333, 0.0, 0.1651], ["Si", 0.6667, 0.1667, 0.1651], ["Si", 0.8333, 0.5, 0.1651], ["Si", 0.0, 0.8333, 0.1651], ["Si", 0.0, 0.3333, 0.1651], ["C", 1.0, 0.5, 0.1787], ["C", 0.1667, 0.8333, 0.1787], ["C", 0.0, 0.0, 0.1787], ["C", 0.1667, 0.3333, 0.1787], ["C", 0.3333, 0.6667, 0.1787], ["C", 0.3333, 0.1667, 0.1787], ["C", 0.5, 0.5, 0.1787], ["C", 0.6667, 0.8333, 0.1787], ["C", 0.5, 1.0, 0.1787], ["C", 0.6667, 0.3333, 0.1787], ["C", 0.8333, 0.6667, 0.1787], ["C", 0.8333, 0.1667, 0.1787], ["Si", 1.0, 0.5, 0.2201], ["Si", 0.1667, 0.8333, 0.2201], ["Si", 0.0, 0.0, 0.2201], ["Si", 0.1667, 0.3333, 0.2201], ["Si", 0.3333, 0.6667, 0.2201], ["Si", 0.3333, 0.1667, 0.2201], ["Si", 0.5, 0.5, 0.2201], ["Si", 0.6667, 0.8333, 0.2201], ["Si", 0.5, 1.0, 0.2201], ["Si", 0.6667, 0.3333, 0.2201], ["Si", 0.8333, 0.6667, 0.2201], ["Si", 0.8333, 0.1667, 0.2201], ["C", 0.1667, 0.6667, 0.2338], ["C", 0.3333, 0.0, 0.2338], ["C", 0.1667, 0.1667, 0.2338], ["C", 0.3333, 0.5, 0.2338], ["C", 0.5, 0.8333, 0.2338], ["C", 0.5, 0.3333, 0.2338], ["C", 0.6667, 0.6667, 0.2338], ["C", 0.8333, 0.0, 0.2338], ["C", 0.6667, 0.1667, 0.2338], ["C", 0.8333, 0.5, 0.2338], ["C", 0.0, 0.8333, 0.2338], ["C", 0.0, 0.3333, 0.2338], ["H", 0.1667, 0.6667, 0.2572], ["H", 0.3333, 0.0, 0.2572], ["H", 0.1667, 0.1667, 0.2572], ["H", 0.3333, 0.5, 0.2572], ["H", 0.5, 0.8333, 0.2572], ["H", 0.5, 0.3333, 0.2572], ["H", 0.6667, 0.6667, 0.2572], ["H", 0.8333, 0.0, 0.2572], ["H", 0.6667, 0.1667, 0.2572], ["H", 0.8333, 0.5, 0.2572], ["H", 0.0, 0.8333, 0.2572], ["H", 0.0, 0.3333, 0.2572], ["Y", 0.3755, 0.1703, 0.7166], ["O", 0.725, 0.9122, 0.741], ["O", 0.6586, 0.3365, 0.9622], ["O", 0.472, 0.4646, 0.634], ["Al", 0.1421, 0.4997, 0.794], ["Al", 0.295, 0.0267, 0.8126], ["O", 0.2932, 0.3699, 0.8441], ["O", 0.5157, 0.9941, 0.9618], ["Y", 0.9644, 0.5145, 0.8686], ["O", 0.1794, 0.3596, 0.6364], ["O", 0.7836, 0.3064, 0.8391], ["O", 0.2023, 0.1223, 0.806], ["O", 0.2154, 0.4171, 0.6931], ["O", 0.7663, 0.7607, 0.8012], ["Al", 0.862, 0.0177, 0.95], ["O", 0.4552, 0.7909, 0.9095], ["O", 0.5007, 0.1799, 0.6757], ["O", 0.2353, 0.998, 0.6845], ["O", 0.9931, 0.9929, 0.6313], ["Al", 0.8028, 0.7422, 0.8825], ["O", 0.9982, 0.4862, 0.9647], ["O", 0.1508, 0.8374, 0.961], ["O", 0.472, 0.6229, 0.6794], ["O", 0.1678, 0.6757, 0.7866], ["O", 0.9432, 0.7052, 0.8907], ["O", 0.9737, 0.367, 0.7805], ["O", 0.1696, 0.814, 0.7348], ["Al", 0.3482, 0.0298, 0.6538], ["O", 0.9882, 0.6469, 0.6837], ["Al", 0.5024, 0.9569, 0.9235], ["Y", 0.3761, 0.3403, 0.7972], ["O", 0.5743, 0.3359, 0.8717], ["O", 0.8805, 0.2156, 0.7086], ["O", 0.3264, 0.6613, 0.9627], ["Y", 0.9745, 0.964, 0.8206], ["O", 0.9055, 0.6157, 0.8261], ["O", 0.829, 0.1484, 0.6357], ["Al", 0.3105, 0.6421, 0.9242], ["O", 0.6763, 0.6687, 0.9119], ["O", 0.6653, 0.0909, 0.9061], ["O", 0.1612, 0.8767, 0.8305], ["O", 0.8175, 0.6653, 0.9644], ["O", 0.0045, 0.9998, 0.9651], ["Y", 0.0179, 0.8573, 0.6699], ["Al", 0.2859, 0.808, 0.7611], ["Al", 0.8322, 0.5207, 0.6594], ["O", 0.1341, 0.5903, 0.9106], ["O", 0.3606, 0.6844, 0.6358], ["Al", 0.5752, 0.9262, 0.7283], ["O", 0.6737, 0.3566, 0.6332], ["O", 0.3532, 0.9713, 0.7796], ["O", 0.3185, 0.4828, 0.9167], ["O", 0.017, 0.3162, 0.879], ["O", 0.1586, 0.098, 0.7379], ["O", 0.0208, 0.8412, 0.7809], ["Al", 0.8443, 0.9958, 0.6463], ["O", 0.1771, 0.3348, 0.9636], ["Y", 0.2237, 0.0444, 0.9315], ["Y", 0.0321, 0.4292, 0.6797], ["Al", 0.6661, 0.6702, 0.9489], ["O", 0.6681, 0.8487, 0.6349], ["Y", 0.4625, 0.4625, 0.8803], ["O", 0.1091, 0.4842, 0.8315], ["O", 0.8615, 0.6744, 0.6346], ["Y", 0.9359, 0.0578, 0.7221], ["O", 0.5442, 0.5682, 0.7332], ["O", 0.4116, 0.7781, 0.7429], ["O", 0.6744, 0.5153, 0.675], ["O", 0.7079, 0.1939, 0.7831], ["O", 0.3306, 0.2005, 0.9658], ["Al", 0.853, 0.2573, 0.8088], ["Al", 0.5264, 0.1393, 0.7743], ["O", 0.4906, 0.0009, 0.6354], ["Y", 0.0146, 0.3467, 0.9288], ["Al", 0.0921, 0.9173, 0.7469], ["Al", 0.7367, 0.6149, 0.8238], ["O", 0.3947, 0.0339, 0.9141], ["O", 0.6702, 0.6292, 0.8571], ["Al", 0.5573, 0.5365, 0.6968], ["O", 0.8514, 0.1653, 0.9646], ["O", 0.8485, 0.5574, 0.7436], ["Al", 0.5095, 0.7814, 0.6603], ["O", 0.9408, 0.8333, 0.7232], ["O", 0.3819, 0.2852, 0.9151], ["Y", 0.6829, 0.1514, 0.6746], ["O", 0.5057, 0.5151, 0.964], ["O", 0.9735, 0.4927, 0.6358], ["O", 0.411, 0.3561, 0.6852], ["O", 0.8495, 0.4126, 0.9095], ["Al", 0.5244, 0.3416, 0.6558], ["O", 0.3626, 0.1817, 0.6328], ["O", 0.4684, 0.2582, 0.7605], ["Y", 0.6051, 0.264, 0.9161], ["Al", 0.6157, 0.306, 0.8368], ["Y", 0.3139, 0.5451, 0.732], ["Al", 0.0089, 0.6489, 0.7223], ["Y", 0.8305, 0.3406, 0.7427], ["O", 0.1907, 0.8762, 0.6342], ["Al", 0.3285, 0.4425, 0.6623], ["O", 0.9523, 0.1748, 0.8268], ["O", 0.0791, 0.5264, 0.7252], ["O", 0.6069, 0.4396, 0.8129], ["Y", 0.7576, 0.7105, 0.7547], ["Y", 0.973, 0.6326, 0.934], ["O", 0.8071, 0.3757, 0.6842], ["Al", 0.1146, 0.3357, 0.847], ["O", 0.2754, 0.4689, 0.7777], ["O", 0.8742, 0.9152, 0.8643], ["O", 0.6998, 0.8451, 0.9631], ["O", 0.9382, 0.0926, 0.9167], ["Al", 0.3428, 0.3729, 0.9439], ["O", 0.4772, 0.1594, 0.8169], ["O", 0.5633, 0.9127, 0.6884], ["Al", 0.0584, 0.7347, 0.8064], ["O", 0.8815, 0.9657, 0.6805], ["O", 0.5616, 0.0881, 0.7344], ["Y", 0.8267, 0.0911, 0.8778]]}, "structure_after_r2scan": {"lattice_angstrom": [[9.228, 5.328, 0.0], [-9.228, 5.328, 0.0], [0.0, 0.0, 45.768]], "sites_fractional": [["Si", 0.9944, 0.4982, 0.6006], ["Si", 0.1691, 0.8379, 0.5992], ["Si", 0.0031, 0.9989, 0.5964], ["Si", 0.1675, 0.3373, 0.6005], ["Si", 0.335, 0.6687, 0.6002], ["Si", 0.3364, 0.1686, 0.5974], ["Si", 0.4934, 0.4932, 0.5989], ["Si", 0.6619, 0.8307, 0.5977], ["Si", 0.4972, 1.0, 0.5992], ["Si", 0.6675, 0.3372, 0.5977], ["Si", 0.8368, 0.6667, 0.5995], ["Si", 0.8329, 0.1664, 0.5991], ["C", 0.1656, 0.6662, 0.5874], ["C", 0.3343, 0.0011, 0.5842], ["C", 0.1685, 0.1701, 0.5856], ["C", 0.3323, 0.5017, 0.5854], ["C", 0.4989, 0.8346, 0.5851], ["C", 0.5008, 0.334, 0.5838], ["C", 0.6649, 0.6641, 0.5869], ["C", 0.8319, 0.9988, 0.5851], ["C", 0.6667, 0.1671, 0.5862], ["C", 0.8336, 0.5011, 0.5844], ["C", 0.001, 0.8323, 0.5844], ["C", 0.9991, 0.3331, 0.5865], ["Si", 0.1662, 0.6662, 0.5448], ["Si", 0.3335, 0.9999, 0.5435], ["Si", 0.1674, 0.1679, 0.5439], ["Si", 0.3329, 0.5002, 0.5441], ["Si", 0.4993, 0.8334, 0.5438], ["Si", 0.5002, 0.3335, 0.5432], ["Si", 0.6661, 0.6656, 0.5443], ["Si", 0.8327, 0.9998, 0.5436], ["Si", 0.6666, 0.1666, 0.5441], ["Si", 0.8337, 0.5004, 0.5437], ["Si", 0.0003, 0.8324, 0.5435], ["Si", 0.9999, 0.3334, 0.5444], ["C", 0.1667, 0.5, 0.5301], ["C", 0.3333, 0.8333, 0.5301], ["C", 0.1667, 1.0, 0.5301], ["C", 0.3333, 0.3333, 0.5301], ["C", 0.5, 0.6667, 0.5301], ["C", 0.5, 0.1667, 0.5301], ["C", 0.6667, 0.5, 0.5301], ["C", 0.8333, 0.8333, 0.5301], ["C", 0.6667, 1.0, 0.5301], ["C", 0.8333, 0.3333, 0.5301], ["C", 0.0, 0.6667, 0.5301], ["C", 0.0, 0.1667, 0.5301], ["Si", 0.1667, 0.5, 0.4887], ["Si", 0.3333, 0.8333, 0.4887], ["Si", 0.1667, 1.0, 0.4887], ["Si", 0.3333, 0.3333, 0.4887], ["Si", 0.5, 0.6667, 0.4887], ["Si", 0.5, 0.1667, 0.4887], ["Si", 0.6667, 0.5, 0.4887], ["Si", 0.8333, 0.8333, 0.4887], ["Si", 0.6667, 1.0, 0.4887], ["Si", 0.8333, 0.3333, 0.4887], ["Si", 0.0, 0.6667, 0.4887], ["Si", 0.0, 0.1667, 0.4887], ["C", 0.1667, 0.6667, 0.475], ["C", 0.3333, 0.0, 0.475], ["C", 0.1667, 0.1667, 0.475], ["C", 0.3333, 0.5, 0.475], ["C", 0.5, 0.8333, 0.475], ["C", 0.5, 0.3333, 0.475], ["C", 0.6667, 0.6667, 0.475], ["C", 0.8333, 0.0, 0.475], ["C", 0.6667, 0.1667, 0.475], ["C", 0.8333, 0.5, 0.475], ["C", 0.0, 0.8333, 0.475], ["C", 0.0, 0.3333, 0.475], ["Si", 0.1667, 0.6667, 0.4337], ["Si", 0.3333, 0.0, 0.4337], ["Si", 0.1667, 0.1667, 0.4337], ["Si", 0.3333, 0.5, 0.4337], ["Si", 0.5, 0.8333, 0.4337], ["Si", 0.5, 0.3333, 0.4337], ["Si", 0.6667, 0.6667, 0.4337], ["Si", 0.8333, 0.0, 0.4337], ["Si", 0.6667, 0.1667, 0.4337], ["Si", 0.8333, 0.5, 0.4337], ["Si", 0.0, 0.8333, 0.4337], ["Si", 0.0, 0.3333, 0.4337], ["C", 1.0, 0.5, 0.4201], ["C", 0.1667, 0.8333, 0.4201], ["C", 0.0, 0.0, 0.4201], ["C", 0.1667, 0.3333, 0.4201], ["C", 0.3333, 0.6667, 0.4201], ["C", 0.3333, 0.1667, 0.4201], ["C", 0.5, 0.5, 0.4201], ["C", 0.6667, 0.8333, 0.4201], ["C", 0.5, 1.0, 0.4201], ["C", 0.6667, 0.3333, 0.4201], ["C", 0.8333, 0.6667, 0.4201], ["C", 0.8333, 0.1667, 0.4201], ["Si", 1.0, 0.5, 0.3787], ["Si", 0.1667, 0.8333, 0.3787], ["Si", 0.0, 0.0, 0.3787], ["Si", 0.1667, 0.3333, 0.3787], ["Si", 0.3333, 0.6667, 0.3787], ["Si", 0.3333, 0.1667, 0.3787], ["Si", 0.5, 0.5, 0.3787], ["Si", 0.6667, 0.8333, 0.3787], ["Si", 0.5, 1.0, 0.3787], ["Si", 0.6667, 0.3333, 0.3787], ["Si", 0.8333, 0.6667, 0.3787], ["Si", 0.8333, 0.1667, 0.3787], ["C", 0.1667, 0.6667, 0.3649], ["C", 0.3333, 0.0, 0.3649], ["C", 0.1667, 0.1667, 0.3649], ["C", 0.3333, 0.5, 0.3649], ["C", 0.5, 0.8333, 0.3649], ["C", 0.5, 0.3333, 0.3649], ["C", 0.6667, 0.6667, 0.3649], ["C", 0.8333, 0.0, 0.3649], ["C", 0.6667, 0.1667, 0.3649], ["C", 0.8333, 0.5, 0.3649], ["C", 0.0, 0.8333, 0.3649], ["C", 0.0, 0.3333, 0.3649], ["H", 0.1667, 0.6667, 0.3415], ["H", 0.3333, 0.0, 0.3415], ["H", 0.1667, 0.1667, 0.3415], ["H", 0.3333, 0.5, 0.3415], ["H", 0.5, 0.8333, 0.3415], ["H", 0.5, 0.3333, 0.3415], ["H", 0.6667, 0.6667, 0.3415], ["H", 0.8333, 0.0, 0.3415], ["H", 0.6667, 0.1667, 0.3415], ["H", 0.8333, 0.5, 0.3415], ["H", 0.0, 0.8333, 0.3415], ["H", 0.0, 0.3333, 0.3415], ["Si", 0.999, 0.4963, 0.0001], ["Si", 0.1641, 0.832, 0.9974], ["Si", 0.003, 0.9985, 0.0015], ["Si", 0.1661, 0.331, 0.0001], ["Si", 0.3301, 0.664, 0.9979], ["Si", 0.3338, 0.171, 0.0012], ["Si", 0.4985, 0.4992, 0.0018], ["Si", 0.6685, 0.8353, 0.0011], ["Si", 0.5029, 0.9985, 0.9971], ["Si", 0.6648, 0.3325, 0.9976], ["Si", 0.8326, 0.6646, 0.001], ["Si", 0.8346, 0.1681, 0.0007], ["C", 0.166, 0.667, 0.0125], ["C", 0.334, 0.9999, 0.0113], ["C", 0.1657, 0.1659, 0.0148], ["C", 0.3318, 0.4991, 0.0136], ["C", 0.4992, 0.8311, 0.0124], ["C", 0.5015, 0.3349, 0.0142], ["C", 0.6661, 0.667, 0.0139], ["C", 0.8344, 0.0001, 0.0141], ["C", 0.6664, 0.1664, 0.0126], ["C", 0.8323, 0.4982, 0.0133], ["C", 0.9998, 0.831, 0.0138], ["C", 0.0012, 0.3323, 0.0141], ["Si", 0.1666, 0.6672, 0.0542], ["Si", 0.3334, 0.9994, 0.0539], ["Si", 0.1663, 0.1666, 0.0554], ["Si", 0.3326, 0.4998, 0.0548], ["Si", 0.4995, 0.8329, 0.0543], ["Si", 0.5006, 0.3335, 0.0551], ["Si", 0.6663, 0.6666, 0.0553], ["Si", 0.8333, 0.0001, 0.0553], ["Si", 0.6663, 0.1667, 0.0542], ["Si", 0.833, 0.4993, 0.0546], ["Si", 0.0005, 0.8325, 0.055], ["Si", 0.0003, 0.3332, 0.0551], ["C", 0.1667, 0.5, 0.0686], ["C", 0.3333, 0.8333, 0.0686], ["C", 0.1667, 1.0, 0.0686], ["C", 0.3333, 0.3333, 0.0686], ["C", 0.5, 0.6667, 0.0686], ["C", 0.5, 0.1667, 0.0686], ["C", 0.6667, 0.5, 0.0686], ["C", 0.8333, 0.8333, 0.0686], ["C", 0.6667, 1.0, 0.0686], ["C", 0.8333, 0.3333, 0.0686], ["C", 0.0, 0.6667, 0.0686], ["C", 0.0, 0.1667, 0.0686], ["Si", 0.1667, 0.5, 0.11], ["Si", 0.3333, 0.8333, 0.11], ["Si", 0.1667, 1.0, 0.11], ["Si", 0.3333, 0.3333, 0.11], ["Si", 0.5, 0.6667, 0.11], ["Si", 0.5, 0.1667, 0.11], ["Si", 0.6667, 0.5, 0.11], ["Si", 0.8333, 0.8333, 0.11], ["Si", 0.6667, 1.0, 0.11], ["Si", 0.8333, 0.3333, 0.11], ["Si", 0.0, 0.6667, 0.11], ["Si", 0.0, 0.1667, 0.11], ["C", 0.1667, 0.6667, 0.1238], ["C", 0.3333, 0.0, 0.1238], ["C", 0.1667, 0.1667, 0.1238], ["C", 0.3333, 0.5, 0.1238], ["C", 0.5, 0.8333, 0.1238], ["C", 0.5, 0.3333, 0.1238], ["C", 0.6667, 0.6667, 0.1238], ["C", 0.8333, 0.0, 0.1238], ["C", 0.6667, 0.1667, 0.1238], ["C", 0.8333, 0.5, 0.1238], ["C", 0.0, 0.8333, 0.1238], ["C", 0.0, 0.3333, 0.1238], ["Si", 0.1667, 0.6667, 0.1651], ["Si", 0.3333, 0.0, 0.1651], ["Si", 0.1667, 0.1667, 0.1651], ["Si", 0.3333, 0.5, 0.1651], ["Si", 0.5, 0.8333, 0.1651], ["Si", 0.5, 0.3333, 0.1651], ["Si", 0.6667, 0.6667, 0.1651], ["Si", 0.8333, 0.0, 0.1651], ["Si", 0.6667, 0.1667, 0.1651], ["Si", 0.8333, 0.5, 0.1651], ["Si", 0.0, 0.8333, 0.1651], ["Si", 0.0, 0.3333, 0.1651], ["C", 1.0, 0.5, 0.1787], ["C", 0.1667, 0.8333, 0.1787], ["C", 0.0, 0.0, 0.1787], ["C", 0.1667, 0.3333, 0.1787], ["C", 0.3333, 0.6667, 0.1787], ["C", 0.3333, 0.1667, 0.1787], ["C", 0.5, 0.5, 0.1787], ["C", 0.6667, 0.8333, 0.1787], ["C", 0.5, 1.0, 0.1787], ["C", 0.6667, 0.3333, 0.1787], ["C", 0.8333, 0.6667, 0.1787], ["C", 0.8333, 0.1667, 0.1787], ["Si", 1.0, 0.5, 0.2201], ["Si", 0.1667, 0.8333, 0.2201], ["Si", 0.0, 0.0, 0.2201], ["Si", 0.1667, 0.3333, 0.2201], ["Si", 0.3333, 0.6667, 0.2201], ["Si", 0.3333, 0.1667, 0.2201], ["Si", 0.5, 0.5, 0.2201], ["Si", 0.6667, 0.8333, 0.2201], ["Si", 0.5, 1.0, 0.2201], ["Si", 0.6667, 0.3333, 0.2201], ["Si", 0.8333, 0.6667, 0.2201], ["Si", 0.8333, 0.1667, 0.2201], ["C", 0.1667, 0.6667, 0.2338], ["C", 0.3333, 0.0, 0.2338], ["C", 0.1667, 0.1667, 0.2338], ["C", 0.3333, 0.5, 0.2338], ["C", 0.5, 0.8333, 0.2338], ["C", 0.5, 0.3333, 0.2338], ["C", 0.6667, 0.6667, 0.2338], ["C", 0.8333, 0.0, 0.2338], ["C", 0.6667, 0.1667, 0.2338], ["C", 0.8333, 0.5, 0.2338], ["C", 0.0, 0.8333, 0.2338], ["C", 0.0, 0.3333, 0.2338], ["H", 0.1667, 0.6667, 0.2572], ["H", 0.3333, 0.0, 0.2572], ["H", 0.1667, 0.1667, 0.2572], ["H", 0.3333, 0.5, 0.2572], ["H", 0.5, 0.8333, 0.2572], ["H", 0.5, 0.3333, 0.2572], ["H", 0.6667, 0.6667, 0.2572], ["H", 0.8333, 0.0, 0.2572], ["H", 0.6667, 0.1667, 0.2572], ["H", 0.8333, 0.5, 0.2572], ["H", 0.0, 0.8333, 0.2572], ["H", 0.0, 0.3333, 0.2572], ["Y", 0.3627, 0.1546, 0.717], ["O", 0.7063, 0.8923, 0.7416], ["O", 0.6552, 0.3335, 0.9627], ["O", 0.4661, 0.4569, 0.6342], ["Al", 0.125, 0.479, 0.7938], ["Al", 0.2787, 0.0024, 0.8129], ["O", 0.276, 0.3469, 0.8445], ["O", 0.5149, 0.9906, 0.9623], ["Y", 0.95, 0.4961, 0.8688], ["O", 0.1729, 0.3527, 0.6363], ["O", 0.767, 0.2838, 0.8394], ["O", 0.1865, 0.0989, 0.8068], ["O", 0.2061, 0.4042, 0.6927], ["O", 0.7469, 0.7379, 0.8014], ["Al", 0.8567, 0.01, 0.9504], ["O", 0.4483, 0.7835, 0.9099], ["O", 0.4916, 0.1695, 0.6764], ["O", 0.2264, 0.984, 0.6848], ["O", 0.9913, 0.9895, 0.6319], ["Al", 0.7917, 0.7243, 0.8823], ["O", 0.9921, 0.4804, 0.9649], ["O", 0.1467, 0.8321, 0.9614], ["O", 0.4643, 0.6113, 0.6796], ["O", 0.1491, 0.6542, 0.7862], ["O", 0.9313, 0.6853, 0.8898], ["O", 0.9566, 0.3457, 0.7806], ["O", 0.1501, 0.7921, 0.7348], ["Al", 0.3397, 0.0206, 0.6538], ["O", 0.9762, 0.6341, 0.6837], ["Al", 0.4955, 0.9483, 0.9243], ["Y", 0.3565, 0.3167, 0.7975], ["O", 0.5647, 0.3192, 0.8723], ["O", 0.8645, 0.1951, 0.7082], ["O", 0.3228, 0.6559, 0.9629], ["Y", 0.9573, 0.9421, 0.8207], ["O", 0.8862, 0.5932, 0.8256], ["O", 0.8286, 0.1449, 0.6363], ["Al", 0.3055, 0.6327, 0.9245], ["O", 0.6744, 0.6609, 0.9127], ["O", 0.6584, 0.0818, 0.9068], ["O", 0.1423, 0.852, 0.8303], ["O", 0.8159, 0.6613, 0.9648], ["O", 0.0021, 0.9975, 0.9654], ["Y", 0.0085, 0.8444, 0.6698], ["Al", 0.2679, 0.7867, 0.7608], ["Al", 0.8229, 0.5085, 0.6595], ["O", 0.1276, 0.5775, 0.9112], ["O", 0.3574, 0.679, 0.6358], ["Al", 0.5579, 0.9069, 0.7281], ["O", 0.6672, 0.35, 0.6336], ["O", 0.3383, 0.948, 0.78], ["O", 0.3184, 0.4766, 0.9167], ["O", 0.0039, 0.2995, 0.8792], ["O", 0.1429, 0.079, 0.738], ["O", 0.0019, 0.8207, 0.7806], ["Al", 0.8409, 0.9895, 0.6463], ["O", 0.1748, 0.3314, 0.9638], ["Y", 0.2168, 0.0385, 0.9324], ["Y", 0.0182, 0.4051, 0.6784], ["Al", 0.6633, 0.6639, 0.9494], ["O", 0.6638, 0.8439, 0.6351], ["Y", 0.4476, 0.4422, 0.8797], ["O", 0.094, 0.4645, 0.8314], ["O", 0.8536, 0.6653, 0.635], ["Y", 0.9171, 0.0361, 0.7225], ["O", 0.5277, 0.5466, 0.7337], ["O", 0.3938, 0.7579, 0.7424], ["O", 0.6654, 0.5015, 0.676], ["O", 0.6913, 0.1705, 0.7831], ["O", 0.3279, 0.1968, 0.9661], ["Al", 0.8361, 0.2363, 0.8088], ["Al", 0.5103, 0.1164, 0.7744], ["O", 0.4855, 0.9971, 0.6354], ["Y", 0.0049, 0.3363, 0.9292], ["Al", 0.0742, 0.897, 0.7466], ["Al", 0.7174, 0.5922, 0.8239], ["O", 0.3863, 0.0238, 0.9154], ["O", 0.656, 0.6108, 0.8576], ["Al", 0.5461, 0.5219, 0.6971], ["O", 0.8492, 0.1593, 0.9649], ["O", 0.8347, 0.5378, 0.7435], ["Al", 0.5046, 0.7694, 0.6603], ["O", 0.9218, 0.817, 0.7233], ["O", 0.3761, 0.2762, 0.9157], ["Y", 0.6704, 0.1364, 0.6739], ["O", 0.5025, 0.5107, 0.9645], ["O", 0.9663, 0.4833, 0.6359], ["O", 0.4004, 0.3434, 0.685], ["O", 0.8421, 0.4007, 0.9103], ["Al", 0.5159, 0.331, 0.6559], ["O", 0.3567, 0.1744, 0.6331], ["O", 0.451, 0.2354, 0.7614], ["Y", 0.5972, 0.2534, 0.9172], ["Al", 0.5987, 0.2831, 0.8372], ["Y", 0.2978, 0.525, 0.7322], ["Al", 0.9939, 0.6257, 0.7219], ["Y", 0.8164, 0.3205, 0.7423], ["O", 0.1843, 0.8688, 0.6344], ["Al", 0.321, 0.4323, 0.6621], ["O", 0.9365, 0.1551, 0.8269], ["O", 0.0618, 0.5027, 0.7248], ["O", 0.586, 0.416, 0.8139], ["Y", 0.742, 0.6897, 0.7549], ["Y", 0.9682, 0.6247, 0.9339], ["O", 0.7974, 0.3607, 0.6841], ["Al", 0.0983, 0.3155, 0.8469], ["O", 0.2578, 0.4473, 0.7778], ["O", 0.8616, 0.897, 0.8643], ["O", 0.6966, 0.8389, 0.9636], ["O", 0.9277, 0.0783, 0.9167], ["Al", 0.3403, 0.3673, 0.9444], ["O", 0.4608, 0.1339, 0.818], ["O", 0.5528, 0.899, 0.6884], ["Al", 0.0389, 0.7125, 0.8058], ["O", 0.8689, 0.9498, 0.6803], ["O", 0.5443, 0.068, 0.7347], ["Y", 0.8136, 0.0741, 0.8782]]}, "definitions": "The barrier for holes is the channel's valence edge less the insulator's, and that for electrons is the insulator's conduction edge less the channel's. By our own rule, the glass's valence edge passes over one filled level for every 20 anions, which in oxides usually puts it 0.2 to 0.7 eV under the highest, and with nitrogen can put it further. Its conduction edge passes over up to as many empty levels that are spread over fewer than ten atoms.", "run_times": ["r²SCAN and HSE06 on the channel's crystal (8 atoms): 8 s on 16 vCPUs (Intel Xeon).", "melt, quench and vibrations of the glass with PET-MAD, 6 runs (110 atoms): 780 to 2,327 s each on 4 vCPUs (AMD EPYC, Intel Xeon).", "r²SCAN relaxation of the glass in the DFT code, 6 runs (110 atoms): 88 to 298 s each on 16 vCPUs (AMD EPYC, Intel Xeon).", "levels of the glass in the DFT code, once with HSE06 and twice with dielectric-dependent PBE0, 6 runs (110 atoms): 151 to 569 s each on 16 vCPUs (AMD EPYC).", "melt and quench of the insulator on the channel with PET-MAD, 10 runs (285 atoms): 1,357 to 2,063 s each on 16 vCPUs (AMD EPYC, Intel Xeon).", "r²SCAN relaxation of the stack in the DFT code, 10 runs (381 atoms): 159 to 447 s each on 16 vCPUs (AMD EPYC, Intel Xeon)."]}